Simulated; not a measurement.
{"material": "amorphous SiO₂/largely crystalline HfO₂ with an oxide layer of 75% Zr and 25% Gd", "family": "dipole layers between amorphous silica and largely crystalline hafnia", "design": {"dopant": "Gd", "codopant": "Zr", "share": 75}, "added_cations_1e14_per_cm2": {"Gd": 1.81, "Zr": 5.44}, "method": "Learned potentials made this structure. NEP89 quenched the two films, and PET-MAD relaxed them, and then, with every mass set to 25 u, melted the middle of the stack at 5000 K, held it at 3200 K for 4.5 ps, cooled it to 1400 K in 9 ps and then to 100 K, and relaxed it. r²SCAN in VASP at 420 eV (PAW, Γ point, dipole correction) then relaxed it for up to 12 steps, towards 0.12 eV/Å. Atoms tagged 0 stayed where the potentials put them, and those tagged 2 moved as one body. A threshold shift is the vacuum step of a blank, which is the same stack with a layer of HfO₂, less this stack's. The learned potential is poor for open 4f shells, so it melted Y in place of Gd, and only the DFT relaxation tells the two apart. There Gd is trivalent, with its 4f electrons held in the core, so their levels are left out of the gap. Our DFT code has no PAW file of Eu, Gd or Yb with 4f in the core, so VASP calculated these cells. The undoped ones are our DFT code's.", "check_against_measurements": "This method missed its check: for six elements, differences between mean shifts were 0.32 V off, where 0.25 was allowed and predicting no change gives 0.44. That supports a large change's direction, and not its size. The other quantities are unchecked. Measured with Gd alone, in other stacks: about −0.35 V from a cap of unknown dose, though +0.11 V without the gate's silicon overlayer (Caraveo-Frescas et al., Applied Physics Letters, 2012). No measured shift was compared for Zr.", "limits": "There is no silicon channel, gate metal or fixed charge, and the layer was put at the interface by hand. The potentials have no explicit long-range electrostatics. PET-MAD's energies favour large dipoles more than r²SCAN's do, so it probably exaggerates differences between layers. The slab's free faces can set its gap. The melt's height is fixed by an assumed volume for each oxide, which the added thickness mostly repeats.", "note": "This is one small glass. Its step scatters from glass to glass by 0.6 to 1.2 V, depending on the layer, so only the mean of many is a prediction. A state's shares are of its weight inside VASP's PAW spheres, and another division would give other shares.", "zero_of_the_shifts": "The blank only adds HfO₂ to HfO₂, which should shift nothing, yet its vacuum step lies 0.26 ± 0.05 V from that of the stack with no layer, for an unknown cause. So the zero of these shifts is unsure by about that much, and those from the blank were mostly more negative than the measured ones. This layer's mean shift is negative from the blank and positive from the stack with no layer, so the calculation doesn't show which way it moves a threshold.", "threshold_shift_of_all_cells_V": {"mean": -0.094, "standard_error": 0.072, "cells": 128, "mean_from_the_stack_with_no_layer": 0.171}, "r2SCAN": {"vacuum_step_hafnia_less_silica_eV": -1.508, "slab_gap_eV": 3.917, "highest_filled_state_shares": {"O": 0.93, "Si": 0.0, "Hf": 0.05, "Zr": 0.01, "Gd": 0.0}, "lowest_empty_state_shares": {"O": 0.18, "Si": 0.0, "Hf": 0.79, "Zr": 0.03, "Gd": 0.0}, "threshold_shift_V": 0.363, "largest_force_left_eV_per_angstrom": 0.103, "dopants": {"Gd": {"effective_coordination_number": 5.35, "oxygen_bond_angstrom": 2.284, "share_of_its_oxygens_on_Si": 0.18, "share_of_its_oxygens_on_Hf": 0.82}, "Zr": {"effective_coordination_number": 5.53, "oxygen_bond_angstrom": 2.098, "share_of_its_oxygens_on_Si": 0.39, "share_of_its_oxygens_on_Hf": 0.61}}, "Si_O_Si_bridges": 42, "oxygens_on_one_Si": 12, "O_O_bonds": 0}, "structure_from_the_learned_potentials": {"cell_angstrom": [10.5, 10.5, 29.0], "elements": "O O O O O O O O O Si O O Si Si O Si Si Si O O O O O O O Si O O O O O Si O O O O O O O O O O Si Si Si O Si O O O Si O O O Si Si O O Si Si Si O Si O Si Si O O Si O Si Si O Hf O O Hf Hf Hf O O Hf Hf O O O O Hf O O O O Hf Hf Hf Hf Hf O O O O Hf Hf O O O Hf O Hf O O O Hf Hf O O Hf O O Hf O Hf O O O Hf Hf O O O O O O Hf O O O O O O O O O O O Zr Gd O Gd O Zr O Zr O Zr O O O O O Zr O Zr O O O O", "tags": "01101110110101000101001000100111001000011100110111111101000100000100111121112212122111121122111111222112222212221121222222121221111122122212111111111111111111111111111", "positions_angstrom": [[2.528, 2.356, 7.698], [2.938, 8.259, 10.824], [9.782, 0.855, 10.354], [9.384, 2.866, 5.426], [9.352, 0.211, 13.153], [8.361, 2.203, 17.431], [7.129, 10.281, 12.249], [5.701, 1.542, 8.084], [4.919, 1.848, 10.654], [1.719, 8.043, 9.819], [9.777, 0.232, 5.695], [0.707, 7.026, 10.547], [1.121, 2.605, 8.472], [8.559, 9.548, 12.274], [4.651, 5.591, 5.156], [5.046, 5.304, 8.31], [5.757, 1.38, 6.471], [9.93, 9.891, 9.696], [10.267, 6.33, 7.511], [9.328, 3.099, 11.437], [6.161, 8.542, 7.813], [0.676, 4.146, 8.316], [3.636, 1.205, 16.473], [8.3, 8.687, 6.144], [2.06, 7.514, 8.296], [2.782, 2.344, 6.08], [3.682, 0.109, 11.931], [6.246, 7.569, 5.37], [6.214, 5.723, 7.278], [9.113, 9.039, 10.829], [0.988, 9.48, 9.692], [10.257, 5.885, 11.129], [2.756, 3.814, 5.392], [6.211, 10.37, 5.996], [7.312, 2.368, 9.948], [10.495, 1.789, 7.631], [9.468, 9.701, 8.15], [2.093, 6.323, 5.987], [4.251, 1.66, 5.858], [5.278, 9.021, 10.336], [1.234, 2.364, 10.049], [7.21, 7.279, 9.945], [6.706, 8.83, 6.316], [8.045, 3.649, 6.012], [4.136, 9.096, 11.517], [7.182, 4.758, 10.765], [3.29, 5.213, 5.974], [6.51, 6.586, 12.499], [6.08, 7.552, 14.972], [4.837, 6.639, 9.21], [4.42, 1.551, 12.173], [5.355, 3.951, 9.113], [3.782, 8.648, 15.441], [5.85, 9.527, 17.508], [1.117, 7.121, 7.025], [7.725, 3.309, 11.186], [1.428, 1.684, 5.431], [7.371, 4.934, 5.184], [9.78, 4.975, 8.277], [0.074, 2.025, 11.138], [6.162, 5.963, 5.673], [6.855, 2.518, 6.036], [9.676, 9.382, 6.579], [8.59, 4.231, 7.452], [10.389, 1.69, 5.999], [5.857, 7.924, 9.292], [3.717, 4.89, 7.505], [0.492, 8.458, 6.334], [4.522, 7.704, 14.366], [9.495, 5.268, 9.816], [5.77, 2.422, 9.424], [7.385, 6.282, 11.197], [3.548, 9.062, 23.844], [1.782, 4.074, 19.525], [1.928, 9.994, 18.127], [8.882, 6.338, 11.923], [1.799, 2.661, 23.414], [1.8, 7.91, 23.412], [8.124, 3.796, 16.028], [7.051, 6.621, 23.78], [9.723, 4.444, 17.504], [3.548, 5.246, 22.313], [5.3, 7.909, 23.412], [8.55, 7.693, 15.984], [2.453, 4.391, 17.693], [0.788, 2.067, 12.571], [5.207, 4.076, 18.696], [0.053, 10.496, 22.313], [0.023, 4.906, 20.151], [7.564, 5.556, 17.357], [0.047, 3.812, 23.837], [5.298, 9.376, 22.024], [1.836, 0.684, 19.64], [5.297, 9.519, 19.489], [5.96, 2.896, 20.024], [9.885, 6.312, 16.719], [6.978, 0.742, 17.044], [7.642, 0.014, 15.324], [0.05, 6.622, 23.78], [3.551, 1.372, 23.786], [1.8, 4.126, 22.022], [2.654, 10.014, 16.299], [5.056, 6.211, 19.512], [8.802, 9.38, 22.02], [1.802, 1.399, 21.832], [8.803, 6.651, 21.826], [8.799, 2.659, 23.407], [0.05, 9.064, 23.838], [9.149, 1.464, 19.274], [7.047, 3.81, 23.833], [5.296, 1.397, 21.826], [7.051, 1.37, 23.777], [8.696, 5.089, 19.201], [2.671, 5.428, 15.853], [5.299, 6.648, 21.828], [10.399, 10.422, 20.171], [5.298, 2.66, 23.407], [8.799, 4.129, 22.019], [8.805, 1.4, 21.824], [0.049, 5.245, 22.312], [1.802, 6.648, 21.829], [7.05, 10.494, 22.311], [6.738, 7.753, 19.165], [3.55, 3.813, 23.84], [9.309, 5.341, 14.928], [7.048, 5.246, 22.312], [3.55, 10.495, 22.318], [3.395, 5.168, 20.22], [2.978, 2.41, 19.307], [7.084, 10.318, 20.242], [4.181, 7.955, 19.676], [3.668, 0.036, 20.237], [1.802, 9.374, 22.02], [8.801, 7.912, 23.408], [9.044, 2.703, 14.552], [3.549, 6.621, 23.784], [0.05, 1.371, 23.784], [5.297, 4.127, 22.018], [5.627, 1.555, 18.539], [7.05, 9.062, 23.837], [7.904, 2.987, 19.777], [0.458, 2.287, 19.21], [4.171, 3.905, 15.778], [6.513, 2.386, 15.634], [4.891, 6.49, 17.493], [7.761, 6.599, 14.082], [8.716, 8.73, 19.728], [7.04, 2.999, 12.619], [9.581, 9.558, 15.105], [3.812, 6.248, 14.418], [4.016, 2.832, 17.508], [3.876, 2.979, 12.761], [5.29, 3.43, 14.183], [1.05, 10.172, 15.318], [6.518, 7.438, 17.062], [1.239, 6.77, 16.342], [0.526, 4.999, 12.199], [9.451, 6.935, 18.668], [8.7, 8.356, 13.398], [4.529, 8.365, 12.896], [0.171, 3.647, 13.64], [8.601, 10.316, 18.09], [7.521, 1.226, 13.673], [1.506, 4.199, 14.92], [6.867, 5.219, 20.218], [5.419, 1.322, 13.499], [6.789, 4.805, 14.703]]}, "structure_after_r2SCAN": {"cell_angstrom": [10.5, 10.5, 29.0], "elements": "O O O O O O O O O Si O O Si Si O Si Si Si O O O O O O O Si O O O O O Si O O O O O O O O O O Si Si Si O Si O O O Si O O O Si Si O O Si Si Si O Si O Si Si O O Si O Si Si O Hf O O Hf Hf Hf O O Hf Hf O O O O Hf O O O O Hf Hf Hf Hf Hf O O O O Hf Hf O O O Hf O Hf O O O Hf Hf O O Hf O O Hf O Hf O O O Hf Hf O O O O O O Hf O O O O O O O O O O O Zr Gd O Gd O Zr O Zr O Zr O O O O O Zr O Zr O O O O", "tags": "01101110110101000101001000100111001000011100110111111101000100000100111121112212122111121122111111222112222212221121222222121221111122122212111111111111111111111111111", "positions_angstrom": [[2.528, 2.356, 7.698], [2.942, 8.226, 10.813], [9.788, 0.833, 10.35], [9.384, 2.866, 5.426], [9.362, 0.169, 13.117], [8.369, 2.069, 17.305], [7.149, 10.206, 12.192], [5.701, 1.542, 8.084], [4.899, 1.831, 10.62], [1.722, 8.032, 9.815], [9.777, 0.232, 5.695], [0.705, 7.026, 10.554], [1.121, 2.605, 8.472], [8.588, 9.488, 12.248], [4.651, 5.591, 5.156], [5.046, 5.304, 8.31], [5.757, 1.38, 6.471], [9.946, 9.876, 9.685], [10.267, 6.33, 7.511], [9.337, 3.071, 11.415], [6.161, 8.542, 7.813], [0.676, 4.146, 8.316], [3.756, 1.151, 16.255], [8.3, 8.687, 6.144], [2.06, 7.514, 8.296], [2.782, 2.344, 6.08], [3.638, 0.088, 11.88], [6.246, 7.569, 5.37], [6.214, 5.723, 7.278], [9.151, 8.993, 10.806], [1.006, 9.475, 9.682], [10.271, 5.871, 11.123], [2.756, 3.814, 5.392], [6.211, 10.37, 5.996], [7.311, 2.336, 9.926], [10.495, 1.789, 7.631], [9.468, 9.701, 8.15], [2.093, 6.323, 5.987], [4.251, 1.66, 5.858], [5.267, 9.039, 10.29], [1.238, 2.348, 10.044], [7.219, 7.277, 9.918], [6.706, 8.83, 6.316], [8.045, 3.649, 6.012], [4.135, 9.088, 11.473], [7.213, 4.732, 10.708], [3.29, 5.213, 5.974], [6.502, 6.541, 12.443], [6.11, 7.5, 14.875], [4.844, 6.635, 9.215], [4.387, 1.52, 12.125], [5.357, 3.949, 9.108], [3.787, 8.566, 15.343], [5.894, 9.4, 17.392], [1.117, 7.121, 7.025], [7.739, 3.284, 11.152], [1.428, 1.684, 5.431], [7.371, 4.934, 5.184], [9.78, 4.975, 8.277], [0.086, 1.998, 11.133], [6.162, 5.963, 5.673], [6.855, 2.518, 6.036], [9.676, 9.382, 6.579], [8.59, 4.231, 7.452], [10.389, 1.69, 5.999], [5.858, 7.924, 9.28], [3.717, 4.89, 7.505], [0.492, 8.458, 6.334], [4.558, 7.643, 14.269], [9.504, 5.263, 9.814], [5.766, 2.419, 9.414], [7.386, 6.254, 11.145], [3.595, 8.92, 23.646], [1.817, 3.954, 19.384], [1.959, 9.976, 17.898], [8.876, 6.301, 11.905], [1.846, 2.519, 23.215], [1.846, 7.768, 23.213], [8.123, 3.693, 15.941], [7.098, 6.479, 23.582], [9.744, 4.306, 17.358], [3.595, 5.104, 22.115], [5.346, 7.767, 23.214], [8.574, 7.551, 15.91], [2.474, 4.325, 17.576], [0.798, 2.031, 12.564], [5.245, 3.966, 18.539], [0.1, 10.354, 22.114], [0.066, 4.778, 19.986], [7.582, 5.405, 17.258], [0.094, 3.67, 23.639], [5.345, 9.234, 21.826], [1.879, 0.582, 19.459], [5.318, 9.354, 19.353], [6.002, 2.792, 19.864], [9.944, 6.174, 16.577], [6.959, 0.646, 16.93], [7.605, -0.064, 15.218], [0.097, 6.48, 23.582], [3.597, 1.23, 23.588], [1.847, 3.983, 21.824], [2.71, 10.011, 16.09], [5.092, 6.079, 19.333], [8.848, 9.238, 21.822], [1.848, 1.257, 21.634], [8.849, 6.509, 21.627], [8.846, 2.517, 23.208], [0.097, 8.921, 23.639], [9.19, 1.329, 19.103], [7.093, 3.668, 23.635], [5.343, 1.255, 21.628], [7.097, 1.228, 23.578], [8.737, 4.939, 19.047], [2.74, 5.414, 15.782], [5.346, 6.506, 21.63], [10.458, 10.294, 19.988], [5.344, 2.518, 23.209], [8.845, 3.986, 21.82], [8.852, 1.258, 21.626], [0.096, 5.103, 22.113], [1.849, 6.505, 21.63], [7.096, 10.352, 22.113], [6.742, 7.603, 19.036], [3.596, 3.671, 23.641], [9.341, 5.239, 14.808], [7.095, 5.103, 22.113], [3.596, 10.353, 22.119], [3.453, 5.024, 20.054], [3.001, 2.301, 19.146], [7.125, 10.192, 20.055], [4.188, 7.806, 19.503], [3.695, -0.105, 20.054], [1.849, 9.232, 21.822], [8.847, 7.77, 23.21], [9.051, 2.614, 14.497], [3.596, 6.478, 23.585], [0.096, 1.229, 23.585], [5.344, 3.984, 21.819], [5.64, 1.462, 18.393], [7.097, 8.919, 23.638], [7.936, 2.826, 19.624], [0.481, 2.168, 19.062], [4.193, 3.886, 15.686], [6.507, 2.323, 15.565], [4.909, 6.378, 17.32], [7.798, 6.521, 13.991], [8.782, 8.584, 19.55], [7.036, 2.975, 12.574], [9.617, 9.521, 15.118], [3.847, 6.19, 14.302], [4.038, 2.753, 17.364], [3.854, 2.944, 12.727], [5.309, 3.383, 14.105], [1.11, 10.211, 15.125], [6.562, 7.327, 16.934], [1.263, 6.726, 16.215], [0.539, 4.972, 12.18], [9.491, 6.763, 18.505], [8.734, 8.307, 13.378], [4.572, 8.358, 12.832], [0.188, 3.619, 13.631], [8.657, 10.184, 17.891], [7.523, 1.163, 13.595], [1.541, 4.188, 14.889], [6.906, 5.056, 20.046], [5.422, 1.277, 13.416], [6.817, 4.748, 14.634]]}, "run_times": ["melt and quench of 2 cells with the learned potential PET-MAD, 64 runs (167 atoms): 2,199 to 8,080 s each on 4 vCPUs (AMD EPYC, Intel Xeon).", "r²SCAN relaxation in VASP, 128 runs (167 atoms): 835 to 5,429 s each on 16 vCPUs (AMD EPYC, Intel Xeon).", "HSE06 single point in VASP, 4 runs (167 atoms): 1,705 to 3,071 s each on 16 vCPUs (AMD EPYC, Intel Xeon)."]}